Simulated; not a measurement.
{"formula": "Ca2FeAgN", "space_group": "P4/mmm", "property": "relaxed structure and formation energy", "method": {"name": "r²SCAN", "program": "dft", "known_error": "On magnetic metals in our tests, it missed measured formation enthalpies by 0.08 eV per atom and volumes by 2% on average. Its competing phases and elements may have used any of our builds. Put on one zero, their energies agreed within 0.13 meV per atom in nine of ten, but about one magnetic run in fifty ended in another state."}, "notes": ["A learned potential took the relaxation's first steps, and DFT finished it. No distortion of lower symmetry was looked for, except any that an order of spins or orbitals brings, so the crystal may be unstable against one.", "The hull is built from a list of measured and predicted phases of these elements, in the same method. Most of those were relaxed by a learned potential and then loosely by DFT, which in a few left the potential's cell as it was.", "In our tests the cohesive energies of 22 transition metals missed by 0.4 eV per atom on average, and a compound carries its elements' errors in proportion.", "The states at the Fermi level are averaged over about 0.1 eV.", "Our list of phases has no other structure of this formula, so none was compared.", "r²SCAN can give a metal moments that are too large, or that the real one lacks, and can choose the wrong order.", "r²SCAN puts the magnetic metals Cr, Fe and Co too low in energy beside many of their compounds, so this crystal's energy above the hull may be too high."], "values": {"formation_energy_eV_per_atom": -0.514, "energy_above_hull_meV_per_atom": 64, "cohesive_energy_eV_per_atom": 3.81, "band_gap_eV": 0.0, "states_at_fermi_level_per_eV_per_atom": 0.77, "unenhanced_sommerfeld_coefficient_mJ_per_K2_per_mol_of_atoms": 1.82, "density_g_per_cm3": 4.56, "volume_Å3_per_atom": 18.78, "magnetic_order": "antiferromagnetic", "kind_of_order_is_decided_in_this_method": true, "net_moment_μB_per_formula_unit": 0.0, "dimensions_of_bonding": 3, "is_polar": false, "nearest_neighbours_Å": {"Fe–N": 1.83, "Ca–N": 2.53, "Ca–Ag": 3.12}, "neighbours": {"Ca": "2 N at 2.53 Å (180° apart), 4 Fe at 3.12 Å and 4 Ag at 3.12 Å", "Fe": "2 N at 1.83 Å (180° apart), 8 Ca at 3.12 Å and 4 Ag at 3.58 Å", "Ag": "8 Ca at 3.12 Å, 4 Fe at 3.58 Å and 2 Ag at 3.66 Å", "N": "2 Fe at 1.83 Å (180° apart) and 4 Ca at 2.53 Å [NFe₂Ca₄ octahedron]"}, "shortest_distances_of_other_pairs_Å": {"Ca–Ca": 3.58, "Fe–Fe": 3.66}, "lowest_mixture_of_other_formulas": [{"formula": "CaAg2", "space_group": "Imma", "share_of_atoms": 0.3, "formation_energy_eV_per_atom": -0.28, "structure_is_from": "the Materials Project"}, {"formula": "Ca2N", "space_group": "R-3m", "share_of_atoms": 0.3, "formation_energy_eV_per_atom": -0.897, "structure_is_from": "the Materials Project"}, {"formula": "Ca2FeN2", "space_group": "C2/m", "share_of_atoms": 0.25, "formation_energy_eV_per_atom": -0.897, "structure_is_from": "the Materials Project"}, {"formula": "Fe", "share_of_atoms": 0.15}], "energy_above_that_mixture_meV_per_atom": 64}, "structure": {"cell": {"a": 5.063, "c": 3.662}, "sites": [["Ca", "2e", 0, 0.5, 0.5], ["Fe", "1a", 0, 0, 0], ["Ag", "1c", 0.5, 0.5, 0], ["N", "1b", 0, 0, 0.5]], "relaxed_in": "r²SCAN", "before_relaxation": {"source": "a calculated one from the Alexandria database", "space_group": "P4/mmm", "cell": {"a": 5.108, "c": 3.561}, "sites": [["Ca", "2e", 0, 0.5, 0.5], ["Fe", "1a", 0, 0, 0], ["Ag", "1c", 0.5, 0.5, 0], ["N", "1b", 0, 0, 0.5]]}}, "notes_on_the_results": {"notes": ["The formation energy is relative to fcc Ca, ferromagnetic bcc Fe, fcc Ag and N₂ molecules."]}, "run_times": {"relaxation_and_ground_state": ["The learned potential PET-OMat, first guess at the structure, which DFT may not use (5 atoms): 9 s on 4 vCPUs (Intel Xeon).", "r²SCAN single point, 10 runs: from 8 s (5 atoms, 175 k-points, spin-polarised) to 35 s (10 atoms, 256 k-points, spin-polarised, light settings) on 4 vCPUs, summing to 2.8 min.", "r²SCAN single point, 8 runs (spin-polarised): from 10 s (10 atoms, 512 k-points) to 28 s (20 atoms, 256 k-points) on 16 vCPUs (AMD EPYC), summing to 2.5 min.", "r²SCAN relaxation, 2 runs (5 atoms, 6 steps): 17 s (384 k-points) and 31 s (432 k-points, spin-polarised) on 4 vCPUs.", "r²SCAN relaxation, 5 runs (spin-polarised): from 11 s (10 atoms, 192 k-points, 5 steps) to 54 s (20 atoms, 256 k-points, 4 steps) on 16 vCPUs (AMD EPYC), summing to 2.0 min.", "r²SCAN single point with band energies (10 atoms, 8×8×8 k-mesh, bands at 145 k-points, spin-polarised): 22 s on 16 vCPUs (AMD EPYC).", "Together these used 94 vCPU-minutes."]}}